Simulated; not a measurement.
{"formula": "Cu2InGaO4", "space_group": "P-3m1", "property": "Bader charges", "method": {"name": "r²SCAN, with Bader's analysis of the density", "program": "our DFT code", "known_error": "In our tests on over 100 crystals, our DFT code's and VASP's mean charges of an element differed by 0.01 e in the median, and by about 0.3 e at most, in perchlorates, where our DFT code's match a calculation with all the electrons."}, "notes": ["A Bader charge is not an oxidation state: in a salt it's usually smaller, and in an alloy it also counts how the atoms share the space.", "Our own script averages the atoms' charges, and gives any maximum of the density on a bond between two like atoms of a non-metal or metalloid to those atoms.", "The remaining notes are on the crystal's structure and ground state.", "r²SCAN binds monovalent Cu in oxides too weakly against divalent Cu and the metal, by about 0.1 eV for each Cu atom in our test against measurement. So it makes Cu₂O unstable against CuO and Cu, though the real one is stable.", "r²SCAN puts Cu's and Ag's filled d levels too high, so such a compound's gap is typically 0.8 to 1.5 eV too narrow, and can close."], "structure": {"cell": {"a": 3.132, "c": 11.548}, "sites": [["Cu", "2d", "1/3", "2/3", 0.2584], ["In", "1a", 0, 0, 0], ["Ga", "1b", 0, 0, 0.5], ["O", "2d", "1/3", "2/3", 0.0992], ["O", "2d", "1/3", "2/3", 0.4177]], "relaxed_in": "r²SCAN", "starting_structure": "a calculated one from the Open Quantum Materials Database"}, "values": {"mean_charges_e": {"Cu": 0.58, "In": 1.95, "Ga": 1.97, "O": -1.27}, "mean_basin_volumes_Å3": {"Cu": 15.7, "In": 10.9, "Ga": 7.7, "O": 12.0}}, "ground_state": {"method": "r²SCAN", "program": "our DFT code", "energy_above_hull_meV_per_atom": 66, "magnetic_order": "none"}, "run_times": {"this_property": ["Our DFT code, r²SCAN single point with Bader charges (8 atoms, 576 k-points): 14 s on 4 vCPUs (AMD EPYC)."]}}